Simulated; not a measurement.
{"formula": "Rb3PuF7", "space_group": "Cm", "property": "effective masses", "method": {"name": "r²SCAN without spin–orbit coupling or phonons, as the bare bands' conductivity masses, averaged over each edge's carriers at 300 K", "program": "The DFT code and BoltzTraP2 26.3.1"}, "notes": ["A carrier's mass is the harmonic mean over directions.", "The distance to the next band is the least at one k-point, among the states within 0.1 eV of the edge.", "A density-of-states mass is that of one band with both spins which would hold as many carriers.", "The moments are held in their order, which a real crystal may have lost at 300 K. Another order, even of nearly the same energy, can halve or double a heavy mass.", "Values are capped at 50 mₑ. A heavier mass is only rough, and the interpolation's noise can make it far too light.", "In reality an actinide's 5f bands are much changed by spin–orbit coupling and by correlation, which are left out, so the figures for any edge that is made of them are only a rough guide.", "Coordinates of k are in the reciprocal axes of the conventional cell.", "The remaining notes are on the crystal's structure and ground state.", "A partly filled 5f shell has several states in r²SCAN, and a calculation can end in one that is up to 0.1 eV per atom above the lowest, with another gap and another ranking of the magnetic orders.", "r²SCAN puts the filled 5f levels of plutonium too high and the empty ones too low, so the real gap may be much wider than r²SCAN's, as it was by 1.5 to 2 eV in our tests of three dioxides.", "With spin–orbit coupling a gap in r²SCAN is usually too narrow, so it needn't be nearer the real one than the gap without.", "r²SCAN can choose the wrong magnetic order, or give one to a crystal that really has none."], "caution": "Some of these results are doubtful; see the notes after them.", "values": {"electron_mass_mₑ": "over 50", "electron_masses_by_direction_mₑ": {"at 17° from the normal to the bc plane": "over 50", "at 17° from c": "over 50", "along b": "over 50"}, "electron_density_of_states_mass_mₑ": 33, "effective_density_of_conduction_states_at_300_K_per_cm3": 4.8e+21, "conduction_bottom_at": "zone-boundary point k = (0.5, 0.5, −0.5)", "distance_to_the_next_conduction_band_of_its_spin_eV": 0.01, "distance_to_the_conduction_bottom_of_the_other_spin_eV": 1.0, "hole_mass_mₑ": "over 50", "hole_masses_by_direction_mₑ": {"along b": "over 50", "at 16° from c": "over 50", "at 16° from the normal to the bc plane": "over 50"}, "hole_density_of_states_mass_mₑ": 29, "effective_density_of_valence_states_at_300_K_per_cm3": 4e+21, "valence_top_at": "zone-boundary point k = (0, 1, 0)", "distance_to_the_next_valence_band_of_its_spin_eV": 0.0, "distance_to_the_valence_top_of_the_other_spin_eV": 1.89}, "structure": {"cell": {"a": 8.993, "b": 8.6, "c": 7.395, "beta": 125.09}, "sites": [["Rb", "2a", 0, 0, 0], ["Rb", "4b", 0.0019, 0.265, 0.5154], ["Pu", "2a", 0.4581, 0, 0.9827], ["F", "2a", 0.152, 0, 0.7636], ["F", "2a", 0.3699, 0, 0.2089], ["F", "2a", 0.6305, 0, 0.8564], ["F", "4b", 0.1228, 0.3137, 0.2242], ["F", "4b", 0.3749, 0.2138, 0.778]], "relaxed_in": "r²SCAN", "starting_structure": "a calculated one from the Alexandria database"}, "ground_state": {"method": "r²SCAN", "program": "dft", "energy_above_hull_meV_per_atom": 0, "magnetic_order": "ferromagnetic", "kind_of_order_is_decided_in_this_method": false}, "notes_on_the_results": {"notes": ["The conduction band comes within 0.02 eV of its bottom at a point near k = (0.57, 0, −0.72) too.", "Electrons, whose edge lies at the zone-boundary point k = (0.5, 0.5, −0.5): 590 mₑ at 17° from the normal to the bc plane, 800 at 17° from c and 1100 along b, with a harmonic mean of 780. Their band comes within 0.02 eV of that edge at a point near k = (0.57, 0, −0.72), where the gap counts as direct. Their density-of-states mass, that of one band with both spins which would hold as many carriers as all their valleys do, is 33.3 mₑ. At the edge's own wavevector, the next band of its spin lies 0.02 eV higher. Among the states within 0.1 eV of the edge, that vertical distance falls to about 0.01 eV. The other spin's edge lies about 1.00 eV higher.", "The valence band comes within 0.02 eV of its top at a point near k = (0.57, 0, −0.72) too.", "Holes, whose edge lies at the zone-boundary point k = (0, 1, 0): 120 mₑ along b, 180 at 16° from c and 510 at 16° from the normal to the bc plane, with a harmonic mean of 190. Their band comes within 0.02 eV of that edge at a point near k = (0.57, 0, −0.72), where the gap counts as direct. Their density-of-states mass, that of one band with both spins which would hold as many carriers as all their valleys do, is 29.4 mₑ. At the edge's own wavevector, the next band of its spin lies 0.02 eV lower. Among the states within 0.1 eV of the edge, that vertical distance falls to zero. The other spin's edge lies about 1.89 eV lower.", "The gap of these bands, 1.98 eV, is well under HSE06's, 4.17, so their edges may be other states than the real ones, or have other shapes.", "The remaining notes are on the crystal's structure and ground state.", "The ground state's moments on plutonium are the spins alone, without the orbital moments that spin–orbit coupling brings. The real moments on plutonium, and their order, may be quite different, or they may vanish.", "The magnetic order is undecided, since the lowest states are too close to rank with confidence."], "on_the_method": {"known_error": "We have no test on magnets or on bands as narrow as its electrons' and holes', whose masses depend strongly on the functional, and whose real carriers often hop as small polarons."}}, "run_times": {"this_property": ["r²SCAN single point with band energies, 5 runs (11 atoms, 180 k-points, spin-polarised): from 55 s (bands at 1 k-point) to 2.4 min (bands at 320 k-points) on 16 vCPUs (Intel Xeon), summing to 8.0 min.", "BoltzTraP2, band interpolation and Boltzmann transport (11 atoms, 6 bands, 72 irreducible k-points): 6 s on 4 vCPUs (AMD EPYC).", "Together these used 2.1 vCPU-hours."]}}